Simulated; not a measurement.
{"formula": "MgZn4(Se2O4)(Se2O5)2(SeO3)2", "space_group": "P1", "property": "relaxed structure and formation energy", "method": {"name": "r²SCAN", "program": "dft", "known_error": "On oxides and halides in our tests, it missed measured formation enthalpies by 0.07 eV per atom and volumes by 1% on average. Its competing phases and elements may have used any of our builds. Put on one zero, their energies agreed within 0.13 meV per atom in nine of ten, but about one magnetic run in fifty ended in another state."}, "notes": ["The hull is built from a list of measured and predicted phases of these elements, in the same method. Most of those were relaxed by a learned potential and then loosely by DFT, which in a few left the potential's cell as it was.", "A label such as Zn1 counts that element's sites, in the structure's order.", "The formation energy is relative to hcp Mg, hcp Zn, trigonal Se and O₂ molecules.", "The relaxed crystal is itself among the listed phases, one from the Materials Project.", "The gap of an oxide of Zn, Cd, In or tetravalent Sn in r²SCAN is often half the real one."], "values": {"formation_energy_eV_per_atom": -1.068, "energy_above_hull_meV_per_atom": 96, "cohesive_energy_eV_per_atom": 3.63, "band_gap_eV": 2.4, "gap_is_direct": false, "least_direct_gap_eV": 2.41, "density_g_per_cm3": 4.6, "volume_Å3_per_atom": 13.53, "magnetic_order": "none", "dimensions_of_bonding": 3, "is_polar": true, "nearest_neighbours_Å": {"Se–O": 1.65, "Zn–O": 1.96, "Mg–O": 1.99}, "neighbours": {"Mg": "5 O at 1.99 to 2.22 Å, 2 Zn at 2.83 and 2.88 Å and 1 Se at 2.84 Å [1 more Se at 3.02 Å]", "Zn1 and Zn4": "6 O at 1.99 to 2.37 Å [ZnO₆ octahedron, uneven bonds, angles 72 to 112°]", "Zn2": "6 O at 1.96 to 2.56 Å", "Zn3": "6 O (5 at 2.03 to 2.12 and 1 at 2.70 Å)", "Se1": "2 O at 1.78 and 1.81 Å (102° apart) and 1 Mg at 2.84 Å", "Se2, Se4, Se5, Se6, Se7 and Se8": "3 O at 1.66 to 1.85 Å [SeO₃ trigonal pyramid]", "Se3": "3 O (1 at 1.65, 1 at 1.72 and 1 at 1.89 Å)", "O1 and O14": "1 Se at 1.75 to 1.79 Å, 2 Zn at 2.10 to 2.37 Å and 1 Mg at 2.05 to 2.22 Å", "O2, O10, O11 and O20": "1 Se at 1.69 to 1.78 Å and 2 Zn at 1.96 to 2.17 Å", "O3": "1 Se at 1.72 Å, 1 Mg at 2.11 Å and 2 Zn at 2.16 and 2.56 Å", "O4, O8 and O17": "1 Se at 1.65 to 1.69 Å and 1 Zn at 2.09 to 2.33 Å (Se–O–Zn 119 to 130°)", "O5, O6 and O16": "2 Se at 1.80 to 1.89 Å (122 to 133° apart)", "O7": "1 Se at 1.72 Å, 1 Mg at 1.99 Å and 1 Zn at 2.05 Å", "O9, O13, O15 and O19": "1 Se at 1.66 to 1.69 Å and 1 Zn at 1.97 to 2.07 Å (Se–O–Zn 120 to 131°)", "O12": "1 Se at 1.68 Å and 2 Zn at 2.03 and 2.70 Å", "O18": "1 Se at 1.70 Å and 1 Mg at 2.06 Å"}, "shortest_distances_of_other_pairs_Å": {"Zn–Se": 2.97, "Zn–Zn": 3.26}, "lowest_mixture_of_other_formulas": [{"formula": "ZnSeO3", "space_group": "Pbca", "share_of_atoms": 0.379, "formation_energy_eV_per_atom": -1.193, "structure_is_from": "the Materials Project"}, {"formula": "ZnSe2O5", "space_group": "Pbcn", "share_of_atoms": 0.364, "formation_energy_eV_per_atom": -1.016, "structure_is_from": "the Materials Project"}, {"formula": "MgSe2O5", "space_group": "Pbcn", "share_of_atoms": 0.242, "formation_energy_eV_per_atom": -1.415, "structure_is_from": "the Materials Project"}, {"formula": "Se", "share_of_atoms": 0.015}], "energy_above_that_mixture_meV_per_atom": 96}, "structure": {"cell": {"a": 6.217, "b": 6.722, "c": 10.71, "alpha": 90.59, "beta": 93.72, "gamma": 91.48}, "sites": [["Mg", "1a", 0.004, 0.0026, 0.0017], ["Zn", "1a", 0.2932, 0.6881, 0.4338], ["Zn", "1a", 0.3807, 0.234, 0.9439], ["Zn", "1a", 0.8057, 0.6764, 0.3019], ["Zn", "1a", 0.8302, 0.2355, 0.8029], ["Se", "1a", 0.0418, 0.0819, 0.2634], ["Se", "1a", 0.0534, 0.5406, 0.0561], ["Se", "1a", 0.0623, 0.818, 0.7239], ["Se", "1a", 0.5078, 0.5831, 0.7247], ["Se", "1a", 0.5235, 0.312, 0.2439], ["Se", "1a", 0.5512, 0.8511, 0.0378], ["Se", "1a", 0.5434, 0.0703, 0.5515], ["Se", "1a", 0.9908, 0.3252, 0.5324], ["O", "1a", 0.0395, 0.3237, 0.9568], ["O", "1a", 0.0949, 0.8301, 0.3019], ["O", "1a", 0.0914, 0.0295, 0.8154], ["O", "1a", 0.1729, 0.8849, 0.5945], ["O", "1a", 0.2883, 0.2112, 0.3217], ["O", "1a", 0.2946, 0.6877, 0.8076], ["O", "1a", 0.3185, 0.9837, 0.0443], ["O", "1a", 0.3806, 0.4994, 0.5932], ["O", "1a", 0.4268, 0.3819, 0.1033], ["O", "1a", 0.5172, 0.5352, 0.3218], ["O", "1a", 0.5342, 0.3705, 0.8146], ["O", "1a", 0.5628, 0.8621, 0.4655], ["O", "1a", 0.6691, 0.8868, 0.1834], ["O", "1a", 0.6819, 0.0457, 0.9627], ["O", "1a", 0.6993, 0.0186, 0.6813], ["O", "1a", 0.7294, 0.2303, 0.4708], ["O", "1a", 0.889, 0.4687, 0.1676], ["O", "1a", 0.9095, 0.7088, 0.971], ["O", "1a", 0.9152, 0.4193, 0.6689], ["O", "1a", 0.9976, 0.5299, 0.442]], "relaxed_in": "r²SCAN", "before_relaxation": {"source": "a calculated one from the Materials Project", "space_group": "P1", "cell": {"a": 6.332, "b": 6.84, "c": 10.98, "alpha": 90.56, "beta": 94.99, "gamma": 92.16}, "sites": [["Mg", "1a", 0, 0, 0], ["Zn", "1a", 0.2943, 0.6985, 0.4313], ["Zn", "1a", 0.4053, 0.2186, 0.947], ["Zn", "1a", 0.811, 0.6656, 0.2953], ["Zn", "1a", 0.8404, 0.2489, 0.7971], ["Se", "1a", 0.0307, 0.0778, 0.2584], ["Se", "1a", 0.0416, 0.5323, 0.0539], ["Se", "1a", 0.0738, 0.8285, 0.7246], ["Se", "1a", 0.5067, 0.5813, 0.7272], ["Se", "1a", 0.5089, 0.3124, 0.2428], ["Se", "1a", 0.5457, 0.843, 0.0461], ["Se", "1a", 0.5527, 0.0774, 0.5536], ["Se", "1a", 0.996, 0.3387, 0.5325], ["O", "1a", 0.0178, 0.3174, 0.9559], ["O", "1a", 0.0959, 0.8294, 0.2976], ["O", "1a", 0.103, 0.0318, 0.8222], ["O", "1a", 0.1879, 0.9043, 0.6009], ["O", "1a", 0.2715, 0.2192, 0.3189], ["O", "1a", 0.3021, 0.6874, 0.8101], ["O", "1a", 0.3153, 0.9762, 0.0511], ["O", "1a", 0.3773, 0.5062, 0.5932], ["O", "1a", 0.4137, 0.3807, 0.1003], ["O", "1a", 0.5139, 0.5369, 0.3187], ["O", "1a", 0.5328, 0.3623, 0.8113], ["O", "1a", 0.5605, 0.8701, 0.468], ["O", "1a", 0.6707, 0.8857, 0.1903], ["O", "1a", 0.673, 0.0338, 0.9676], ["O", "1a", 0.7177, 0.0243, 0.6812], ["O", "1a", 0.7367, 0.2349, 0.469], ["O", "1a", 0.8825, 0.4584, 0.1661], ["O", "1a", 0.8978, 0.7058, 0.973], ["O", "1a", 0.921, 0.4337, 0.6667], ["O", "1a", 0.9998, 0.5435, 0.4425]]}}, "notes_on_the_results": {"notes": ["DFT reaches this structure both by itself and after a learned potential has taken the relaxation's first steps. No distortion of lower symmetry was looked for, except any that an order of spins or orbitals brings, so the crystal may be unstable against one.", "Through its 5 O, Mg shares faces with 2 Zn, and corners with 1 Zn and 5 Se. Through their 6 O, Zn1 and Zn3 each share edges with 2 Zn, and corners with 6 Se. Through its 6 O, Zn2 shares a face with 1 Mg, edges with 2 Zn and 1 Se, and corners with 1 Mg and 4 Se. Through its 6 O, Zn4 shares a face with 1 Mg, edges with 2 Zn, and corners with 6 Se. Through its 2 to 3 O, each Se shares an edge with 0 to 1 Zn, and corners with 0 to 2 Mg, 2 to 3 Zn and 0 to 1 Se (Se–O–Se 122 to 133°).", "Learned potentials relaxed some other structures of this formula and put them higher, and DFT didn't calculate them, so one may still be lower. Of those with another symmetry than this one, the nearest is in space group P2, and is estimated to lie about 75 meV per atom higher.", "No moments survive from a start with parallel spins.", "The band gap is indirect, from a point near k = (0, 0.19, 0.47) to Γ. The least direct gap lies at Γ. Here k is in the reciprocal axes of the conventional cell."]}, "run_times": {"relaxation_and_ground_state": ["The learned potential PET-MAD, first guess at the structure, which DFT may not use (33 atoms): 24 s on 4 vCPUs (AMD EPYC).", "r²SCAN single point, 3 runs (33 atoms): from 18 s (24 k-points, spin-polarised) to 35 s (90 k-points) on 16 vCPUs (AMD EPYC), summing to 76 s.", "r²SCAN relaxation, 2 runs (33 atoms): 48 s (24 k-points, 15 steps) and 75 s (18 k-points, 12 steps) on 16 vCPUs.", "r²SCAN single point with band energies, 2 runs (33 atoms, 24 k-points): 20 s (bands at 23 k-points) and 38 s (bands at 107 k-points) on 16 vCPUs (AMD EPYC).", "Together these used 70 vCPU-minutes."]}}